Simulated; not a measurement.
{"formula": "HfO2", "space_group": "Pca2_1", "property": "point defect", "of": {"defect": "Y on Hf's site"}, "method": {"name": "HSE06 supercell at one k-point, with the atoms relaxed from where r²SCAN left them after a search in PBEsol, and corrected for its size, with r²SCAN's changes of energy in a larger supercell of 192 atoms", "program": "VASP 6.6.1, with our DFT code for the band gap and the permittivities, and pydefect 0.10.1 for the correction", "known_error": "Only two deep acceptors' levels were checked, which were 0.06 and 0.13 eV deeper than measured; it binds localised holes less deeply than our study in r²SCAN, by up to 2 eV in the widest gaps; those tests had no larger supercell and no relaxation in the hybrid. This method failed a later check on impurities of many sorts, though it would have passed without the cases in Ge. It missed 11 of 52 measured levels, and we allowed at most a fifth. With each missed one put at a band edge, it was off by 17% of the gap on average, and a guess of mid-gap by 24%. That leaves out 54 more, which it hadn't settled or hadn't been run for. Of the 33 in hosts other than Ge it missed 2, and was off by 9%, against that guess's 24%."}, "notes": ["Charges from +1 to −1 were calculated, in a supercell of 96 atoms whose images lie 10.5 Å apart. There, at one mean-value k-point, away from Γ, VASP relaxed 25 defect structures with PBEsol, and then, with r²SCAN, the best at each charge that the defect held. A relaxation stops, often at its first step in the second functional, once it is predicted to gain under 4 meV more in the first or 8 meV in the second, and that gain is counted. One that runs out of steps may have up to 50 meV left. The size correction (after Kumagai and Oba) uses a static permittivity of 19 to 24 by axis.", "This Y has no valence electron left to give once the defect's charge is −1, so at +1 the further holes are on the host's atoms, some of which may have formed a new bond. Only the nearest neighbours are listed, so longer bonds may be left out.", "The remaining notes are on the crystal's structure and ground state.", "The gap in r²SCAN is typically 20 to 30% too narrow, by our tests."], "caution": "Some of these results are doubtful; see the notes after them.", "structure": {"cell": {"a": 5.247, "b": 5.031, "c": 5.06}, "sites": [["Hf", "4a", 0.0325, 0.233, 0], ["O", "4a", 0.133, 0.43, 0.3602], ["O", "4a", 0.2321, 0.9611, 0.7499]], "relaxed_in": "r²SCAN", "starting_structure": "a calculated one from the Materials Project"}, "values": {"host_band_gap_eV": 6.08, "stable_charges": [1, -1], "transition_levels": [{"charges": "+1/-1", "above_valence_band_eV": 0.72, "below_conduction_band_eV": 5.37}]}, "ground_state": {"method": "r²SCAN", "program": "our DFT code", "energy_above_hull_meV_per_atom": 20, "magnetic_order": "none"}, "notes_on_the_results": {"notes": ["VASP then relaxed the perfect cell and three of the defect's structures in HSE06, on the same lattice. The perfect cell's atoms moved by up to 0.01 Å, which gained 0.02 eV, and the defect's structures were given the same moves beforehand. The valence-band top is the perfect cell's highest level, moved by r²SCAN's step from its k-point to the true top, and the gap of 6.1 eV is HSE06's by our DFT code. These values leave out spin–orbit coupling, which narrows the ground state's gap by 0.05 eV.", "With r²SCAN, VASP also relaxed the states that are stable or nearly so in a larger supercell, of 192 atoms whose images lie 14.3 Å apart, and corrected them likewise. That changed their energies by −0.01 eV at +1, 0.00 eV at 0 and −0.02 eV at −1. HSE06 wasn't run in that cell, and its energies at those charges are given the same changes.", "As the Fermi level rises through the gap, the defect's charge goes from +1 to −1. (+1/−1) lies 0.72 eV above the valence-band top and 5.37 eV below the conduction-band bottom. It takes more than one electron at once (negative U), and there the charge 0 lies 0.16 eV higher.", "Counting from the valence-band top, the study from r²SCAN's energies, in the same gap, has (+1/0) unsettled at 0.33 eV; (0/−1) at 0.81 eV. That study's energy at a charge of 0 isn't plain r²SCAN's, whose self-interaction tends to spread a carrier. The trapped hole's energy is taken from its orbital, as calculated in the same structure without that carrier.", "At a charge of −1, it has 7 O at 2.16 to 2.37 Å, where Hf had 7 O at 2.03 to 2.25 Å. At a charge of +1, it has 7 O at 2.11 to 2.36 Å, where Hf had 7 O at 2.03 to 2.25 Å, and lies 0.3 Å off the site, and one O atom has moved 1.0 Å off its site.", "The defect's own relaxation in HSE06 gained 0.03 eV at +1, 0.01 eV at 0 and 0.00 eV at −1. With self-interaction taken out, the study in r²SCAN traps a hole 0.81 eV from the valence-band top, at a charge of 0. Methods can differ by half an eV or more on such a carrier, even on one structure.", "The following capture's numbers are only for information, and aren't settled, since one of its two states isn't counted as stable. At a charge of 0 the defect can capture an electron from the conduction-band bottom, which frees 5.52 eV. The atoms then move, by 3.0 amu^½ Å in mass-weighted distance, and give 1.34 eV to phonons, so the emission peaks at 4.19 eV. Of that relaxation, 0.31 eV is the correction for the cell's size, mostly for the ions' polarisation beyond it. The motion and its forces are only those within the cell. By the forces that set off that motion, the phonons' mean energy is 54 meV, and so the Huang–Rhys factor is 25. That makes the band 0.63 eV wide at half its height in the cold, and 0.72 eV at 300 K. The two states' parabolas cross 3.3 eV up, which is the classical barrier to capture without light. Any error in HSE06's gap passes into these energies. This capture is at the level (0/−1), 0.56 eV above the valence-band top and 5.52 eV below the conduction-band bottom. That isn't among the levels above, since the state at a charge of 0 misses being stable by 0.16 eV where it comes nearest. In that state, with one unpaired electron and 81% of the atoms' spin on two O, it has 7 O at 2.15 to 2.37 Å, where Hf had 7 O at 2.03 to 2.25 Å.", "HSE06 often makes so wide a gap too narrow, by a few tenths of an eV or, in the widest, by over 2 eV, so levels may lie further from one edge or both than is given, and one just inside the true gap may be missed.", "The remaining notes are on the crystal's structure and ground state.", "The crystal lies 20 meV per atom above another structure of this formula, a measured one (COD 1528988) in space group P2_1/c."]}, "run_times": {"this_property": ["Our DFT code, r²SCAN single point (12 atoms, 96 k-points): 13 s on 4 vCPUs (AMD EPYC).", "Our DFT code, HSE06 single point with band energies (12 atoms, 36 k-points, bands at 10 k-points): 60 s on 16 vCPUs (AMD EPYC).", "Our DFT code, r²SCAN single point with band energies (12 atoms, 128 k-points, bands at 4 k-points): 17 s on 4 vCPUs (AMD EPYC).", "Our DFT code, r²SCAN DFPT Γ-point phonons, permittivity and Born charges with their ground state (12 atoms, 96 k-points, further k-points of its own for the field's response): 32 s on 16 vCPUs (AMD EPYC).", "pydefect, finite-size charge corrections, 41 runs: 2 to 5 s each on 4 vCPUs, summing to 2.0 min.", "Its runs, timed or not, include those on the perfect crystal, and the semilocal search for the defect's structures."]}}